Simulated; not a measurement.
{"material": "amorphous Fe₆₉B₁₈Nb₇Ge₆", "nominal_atomic_percent": {"B": 18.0, "Fe": 69.0, "Ge": 6.0, "Nb": 7.0}, "how_its_cells_were_made": "The learned potential PET-OMat-S 1.0 cooled 4 melts of about 100 atoms (starting temperature 2400 to 2600 K) at 66 to 71 K/ps, with its pressure corrected to DFT's, to 45% of their starting temperature, and then to 300 K in a few ps. VASP, in r²SCAN at one k-point, with collinear spin from a ferromagnetic start, then relaxed each glass's atoms and volume at 0 K. So fast a quench leaves more disorder than a real glass has, and the composition may really crystallise or unmix.", "cell": "Number 4 of 4. One cell's values scatter about the glass's.", "atoms_in_the_cell": {"B": 19, "Fe": 71, "Ge": 6, "Nb": 7}, "structure": {"method": "A learned potential's quench, relaxed in r²SCAN by VASP.", "cubic_cell_side_angstrom": 10.521, "positions_angstrom": {"B": [[10.13, 3.02, 4.97], [7.61, 4.84, 0.67], [3.49, 3.73, 4.27], [9.92, 9.6, 1.65], [7.54, 1.33, 3.1], [0.38, 6.54, 0.78], [6.46, 3.18, 6.01], [7.16, 2.02, 7.27], [1.6, 3.29, 7.86], [0.94, 5.91, 5.02], [2.5, 4.69, 7.41], [1.8, 10.06, 3.91], [3.57, 5.12, 0.92], [7.57, 5.59, 8.04], [7.91, 10.41, 9.36], [1.23, 6.15, 6.76], [2.89, 8.84, 0.62], [2.56, 1.71, 1.49], [10.28, 3.51, 7.9]], "Fe": [[5.97, 2.63, 2.57], [9.11, 9.09, 8.29], [0.28, 6.3, 3.16], [9.42, 7.64, 1.85], [6.43, 3.88, 8.0], [4.86, 8.64, 6.98], [0.32, 9.94, 6.03], [7.17, 5.35, 5.84], [5.07, 1.76, 7.06], [9.2, 1.13, 4.76], [6.4, 5.67, 9.77], [2.67, 2.8, 5.98], [3.1, 6.71, 7.51], [5.56, 6.4, 7.73], [4.82, 6.76, 5.44], [2.51, 0.41, 5.76], [4.95, 2.37, 4.73], [0.66, 10.5, 8.37], [0.46, 1.84, 6.6], [0.81, 1.45, 4.05], [7.33, 6.88, 1.14], [3.07, 1.56, 3.57], [0.59, 2.2, 9.26], [8.95, 1.02, 7.74], [8.55, 9.46, 5.72], [7.72, 3.2, 4.23], [6.37, 8.76, 4.91], [5.6, 0.26, 3.06], [0.56, 2.48, 1.13], [2.35, 0.4, 10.29], [7.02, 0.65, 0.99], [8.16, 2.89, 1.41], [9.48, 5.05, 4.76], [10.33, 9.21, 3.75], [3.7, 3.47, 2.21], [9.64, 4.94, 1.06], [7.54, 7.55, 6.93], [2.62, 3.29, 10.5], [9.91, 3.48, 2.95], [9.53, 5.67, 7.32], [4.62, 4.36, 6.61], [2.43, 6.73, 0.36], [10.1, 7.48, 5.76], [3.68, 8.14, 9.32], [6.98, 1.08, 5.29], [2.83, 5.33, 5.48], [6.83, 10.23, 7.36], [8.36, 9.17, 0.43], [1.75, 8.17, 2.34], [6.17, 3.24, 0.14], [6.62, 1.43, 9.2], [8.65, 3.27, 6.49], [4.81, 9.75, 0.46], [3.97, 5.32, 9.38], [1.48, 4.81, 1.51], [3.34, 10.18, 2.18], [4.7, 7.18, 0.9], [5.47, 4.6, 4.17], [9.44, 1.0, 2.28], [6.07, 6.77, 3.31], [1.12, 0.18, 1.95], [4.52, 1.53, 0.89], [7.85, 5.16, 2.86], [9.63, 0.64, 10.35], [0.62, 7.8, 7.9], [8.04, 9.82, 3.22], [5.62, 5.0, 1.64], [1.43, 3.99, 3.92], [0.65, 4.25, 6.27], [2.7, 1.47, 8.07], [6.32, 8.8, 1.94]], "Ge": [[4.33, 8.39, 3.42], [4.46, 2.91, 9.04], [2.49, 9.24, 7.51], [4.78, 10.51, 5.36], [4.63, 10.51, 8.75], [8.34, 7.36, 4.11]], "Nb": [[8.59, 3.65, 9.36], [0.95, 5.18, 9.14], [2.14, 7.96, 5.13], [3.27, 5.95, 3.11], [0.6, 8.69, 10.36], [8.97, 6.71, 9.67], [6.43, 8.48, 9.41]]}}, "density": {"method": "The volume that VASP's r²SCAN gave after the learned potential's quench.", "known_error": "Against 31 measured amorphous metals it was 3% high on average, and its root-mean-square error in a change was 9%.", "g_per_cm3": 7.5}}